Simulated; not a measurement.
{"material": "Ca₂N on BeTe(110)", "family": "metallic compounds on III–V and II–VI semiconductors", "design": {"semiconductor": "BeTe", "face": "(110)", "contact": "Ca2N"}, "name": "Ca₂N on BeTe(110)", "semiconductor": "BeTe", "semiconductor_face": "(110)", "contact": "Ca2N", "contact_structure": "relaxed from COD 2200084", "contact_space_group": "R-3m", "spin": "none, so any magnetic order is left out", "terminating_element": null, "segregated_element": null, "method": "Periodic cells of alternating semiconductor and contact, each with two interfaces and its own orientation of the contact, which takes the strain. The learned potential PET-MAD chose each cell's endings and arrangement. Our DFT code then relaxed all but the semiconductor's middle in r²SCAN (with that build's own PAW datasets, at 510 eV). That build's own runs of the bulk crystals set its energies and levels against tables of the crystals' lattices, energies of formation and HSE06 band edges. Those tables and the comparison with measurements were made beforehand, with older builds of our DFT code. The potential searched the cell twice, on slabs with 6 and with 12 Å of the contact, and the first structure was kept unless the second was over 0.02 J/m² lower by that potential. A barrier joins r²SCAN's Fermi level to the bulk's HSE06 band edges through the electrostatic potential in that middle, with spin–orbit coupling in the valence edge. It and the interface energy are means of the cell's two interfaces. The interface energy is against the bulk semiconductor and the strained contact, whose strain energy is the learned potential's, at the chemical potentials given, which are in the middle of any range that is left free, and against the pure element for any added atoms. That with no reservoir has each cell at the potentials that favour it least, of those that the two crystals allow. A relaxation has settled once its forces are under 0.12 eV/Å and the next step promises under 0.03 eV, or once they are under 0.35 eV/Å and two steps have gained under 0.03 eV.", "check_against_measurements": {"summary": "This method failed its comparison with measurements on such contacts. Against 47 published barriers of cleanly laid contacts on III–V crystals, nearly all pure metals and two on an antimony-covered face, it was 0.30 eV off (root mean square), and 0.19 eV too low on average. The difference between two contacts on one crystal was 0.22 eV off, which is worse than the 0.17 eV of predicting none, though the difference between two semiconductors under one metal did beat that. These compounds, the ordered alloys and interface energies are unchecked. So these values are this method's, and aren't known to be a real contact's.", "properties": {}}, "notes": ["every interface is clean and at 0 K; the search lets the outer 3 to 4 Å of each crystal mix, which for a reactive metal can take up most or all of the contact, as that may be only 11 Å thick", "the search is short and can miss the lowest arrangement, and the barriers have no image lowering or band bending", "the k-mesh is shifted to leave out the zone's centre, so states at a band's very edge aren't sampled; a negative barrier means that the Fermi level lies in the band, and its size is rough", "VASP supplied the band edges' small steps from the k-mesh to the true extrema, and the spin–orbit shift", "the comparison with measurements above has no II–VI crystal; in a separate one, electron barriers on ZnS, ZnTe and CdTe were nearly 0.4 eV too low"], "caution": "Some of these results are doubtful; see the notes after them.", "electron_barrier_eV": 0.68, "hole_barrier_eV": 1.73, "hse06_band_gap_eV": 2.41, "interface_energy_J_per_m2": -1.66, "interface_energy_with_no_reservoir_J_per_m2": -0.69, "values_are": "means over the cells", "cells_without_a_result": 0, "barrier_standard_error_eV": 0.19, "barrier_standard_error_is": "from the difference between a cell's two interfaces", "chemical_potentials_against_the_elements_eV": {"Be": -0.47, "Te": -0.47, "Ca": -0.67, "N": -1.35}, "cells": [{"contact_face": "(10-11)", "contact_strains_percent": [3.3, -6.3], "area_angstrom2": 45.3, "formula": "Be24Ca20N8Te30", "electron_barrier_eV": 0.68, "hole_barrier_eV": 1.73, "interface_energy_J_per_m2": -1.66, "rough_electron_barriers_at_the_semiconductors_upper_and_lower_faces_from_the_field_in_its_middle_eV": [0.87, 0.49], "k_mesh": [4, 4, 1], "largest_force_eV_per_angstrom": 0.089, "relaxation_settled": true, "thickest_mixed_layer_angstrom": 6.3, "contact_atoms": 28, "contact_atoms_over_3.6_angstrom_from_the_semiconductors": 13, "structure_from_the_learned_potential": {"lattice_angstrom": [[4.002, 5.66, 0.0], [-4.002, 5.66, 0.0], [0.786, -1.371, 44.115]], "species": ["Te", "Ca", "Ca", "N", "N", "Ca", "Ca", "Te", "Ca", "Te", "Be", "Ca", "Te", "Be", "Te", "Te", "Be", "Te", "Be", "Be", "Be", "Te", "Te", "Te", "Te", "Be", "Be", "Te", "Te", "Be", "Be", "Te", "Te", "Be", "Be", "Te", "Te", "Be", "Be", "Te", "Te", "Be", "Be", "Te", "Te", "Be", "Be", "Te", "Te", "Be", "Be", "Te", "Be", "Te", "Be", "Be", "Te", "Be", "Te", "Te", "Ca", "Te", "Ca", "Ca", "Te", "Ca", "N", "Ca", "Ca", "N", "Ca", "Ca", "N", "N", "Ca", "Ca", "Ca", "Ca", "N", "N", "Ca", "Ca"], "cartesian_positions_angstrom": [[-1.18, 9.034, -18.946], [-0.205, 3.486, -18.514], [-2.39, 6.236, -18.587], [-0.713, 1.314, -18.037], [-2.024, 4.449, -17.095], [1.274, 7.893, -17.178], [3.667, 5.362, -16.454], [-2.13, 8.582, -15.266], [-0.98, 4.379, -15.114], [1.815, 6.99, -14.186], [2.071, 4.554, -13.448], [-0.974, 7.351, -12.632], [0.3, 10.258, -12.352], [2.069, 8.457, -12.113], [0.034, 4.312, -12.035], [1.989, 7.079, -10.091], [0.027, 11.334, -10.062], [-2.013, 7.072, -9.882], [-0.029, 5.658, -9.919], [1.994, 8.494, -8.011], [-1.984, 8.508, -7.942], [-0.005, 9.911, -8.061], [0.011, 4.218, -7.987], [-2.001, 7.075, -6.004], [2.001, 7.075, -6.004], [-4.002, 5.66, -6.004], [0.0, 5.66, -6.004], [0.0, 9.905, -4.002], [0.0, 4.245, -4.002], [-2.001, 8.49, -4.002], [-2.001, 2.83, -4.002], [-2.001, 7.075, -2.001], [2.001, 7.075, -2.001], [0.0, 0.0, -2.001], [0.0, 5.66, -2.001], [-0.0, 9.905, -0.0], [-0.0, 4.245, -0.0], [2.001, 2.83, 0.0], [-2.001, 2.83, 0.0], [-2.001, 7.075, 2.001], [2.001, 7.075, 2.001], [-4.002, 5.66, 2.001], [0.0, 5.66, 2.001], [-0.0, 9.905, 4.002], [0.0, 4.245, 4.002], [2.001, 2.83, 4.002], [-2.001, 2.83, 4.002], [-2.001, 7.075, 6.004], [2.001, 7.075, 6.004], [-4.002, 5.66, 6.004], [0.0, 5.66, 6.004], [0.009, 9.834, 7.963], [-2.056, 8.547, 7.936], [-0.023, 4.29, 8.086], [2.046, 8.443, 8.071], [-0.03, 0.337, 9.426], [-2.014, 7.16, 9.902], [-0.052, 5.716, 10.136], [2.017, 7.079, 10.182], [-0.59, 4.89, 12.429], [0.359, 2.055, 12.399], [-0.926, 8.728, 13.895], [-2.447, 4.837, 14.775], [0.889, 4.776, 15.181], [-0.814, 1.406, 15.409], [-0.32, 7.592, 16.556], [-1.037, 5.302, 16.701], [-1.264, 3.186, 17.848], [-3.258, 5.535, 17.884], [0.36, 8.885, 18.4], [2.144, 3.074, 19.517], [-0.102, 5.858, 19.224], [-2.291, 6.378, 19.943], [-0.251, 3.582, 19.975], [-2.551, 4.05, 20.629], [-0.38, 1.33, 20.76], [0.284, 4.034, 22.319], [-1.724, 6.72, 22.44], [0.154, 1.761, 23.077], [-1.954, 4.46, 23.096], [-4.191, 5.029, 23.822], [-2.047, 2.201, 23.429]]}, "structure_relaxed_in_r2scan": {"lattice_angstrom": [[4.002, 5.66, 0.0], [-4.002, 5.66, 0.0], [0.83, -1.374, 44.182]], "species": ["Te", "Ca", "Ca", "N", "N", "Ca", "Ca", "Te", "Ca", "Te", "Be", "Ca", "Te", "Be", "Te", "Te", "Be", "Te", "Be", "Be", "Be", "Te", "Te", "Te", "Te", "Be", "Be", "Te", "Te", "Be", "Be", "Te", "Te", "Be", "Be", "Te", "Te", "Be", "Be", "Te", "Te", "Be", "Be", "Te", "Te", "Be", "Be", "Te", "Te", "Be", "Be", "Te", "Be", "Te", "Be", "Be", "Te", "Be", "Te", "Te", "Ca", "Te", "Ca", "Ca", "Te", "Ca", "N", "Ca", "Ca", "N", "Ca", "Ca", "N", "N", "Ca", "Ca", "Ca", "Ca", "N", "N", "Ca", "Ca"], "cartesian_positions_angstrom": [[-1.219, 9.028, -18.946], [-0.251, 3.488, -18.65], [-2.386, 6.209, -18.698], [-0.682, 1.312, -18.08], [-2.046, 4.424, -17.137], [1.296, 7.846, -17.272], [3.674, 5.304, -16.576], [-2.111, 8.62, -15.21], [-0.959, 4.354, -15.213], [1.822, 7.014, -14.172], [2.063, 4.603, -13.426], [-0.967, 7.346, -12.67], [0.27, 10.255, -12.277], [2.058, 8.47, -12.112], [0.026, 4.31, -12.009], [1.994, 7.093, -10.068], [0.036, 11.332, -10.04], [-2.005, 7.08, -9.876], [-0.029, 5.656, -9.925], [1.998, 8.496, -8.012], [-1.983, 8.506, -7.946], [-0.003, 9.913, -8.033], [0.014, 4.23, -7.98], [-2.001, 7.075, -6.004], [2.001, 7.075, -6.004], [-4.002, 5.66, -6.004], [0.0, 5.66, -6.004], [0.0, 9.905, -4.002], [0.0, 4.245, -4.002], [-2.001, 8.49, -4.002], [-2.001, 2.83, -4.002], [-2.001, 7.075, -2.001], [2.001, 7.075, -2.001], [0.0, 0.0, -2.001], [0.0, 5.66, -2.001], [0.0, 9.905, 0.0], [0.0, 4.245, 0.0], [2.001, 2.83, 0.0], [-2.001, 2.83, 0.0], [-2.001, 7.075, 2.001], [2.001, 7.075, 2.001], [-4.002, 5.66, 2.001], [0.0, 5.66, 2.001], [0.0, 9.905, 4.002], [0.0, 4.245, 4.002], [2.001, 2.83, 4.002], [-2.001, 2.83, 4.002], [-2.001, 7.075, 6.004], [2.001, 7.075, 6.004], [-4.002, 5.66, 6.004], [0.0, 5.66, 6.004], [0.015, 9.839, 7.958], [-2.05, 8.544, 7.94], [-0.011, 4.291, 8.068], [2.058, 8.449, 8.073], [-0.019, 0.337, 9.439], [-2.001, 7.157, 9.895], [-0.025, 5.722, 10.143], [2.034, 7.098, 10.17], [-0.524, 4.913, 12.423], [0.476, 2.096, 12.471], [-0.87, 8.805, 13.85], [-2.391, 4.775, 14.772], [0.936, 4.78, 15.284], [-0.708, 1.44, 15.366], [-0.437, 7.602, 16.546], [-1.034, 5.284, 16.675], [-1.267, 3.154, 17.844], [-3.248, 5.516, 17.852], [0.358, 8.859, 18.357], [2.135, 3.086, 19.495], [-0.126, 5.864, 19.262], [-2.325, 6.372, 19.908], [-0.28, 3.571, 19.988], [-2.588, 4.06, 20.611], [-0.414, 1.321, 20.722], [0.254, 4.006, 22.329], [-1.754, 6.724, 22.44], [0.092, 1.727, 23.093], [-1.964, 4.463, 23.096], [-4.2, 5.018, 23.849], [-2.147, 2.177, 23.323]]}}], "notes_on_the_results": {"notes": ["in cell 1 the two interfaces together are rich in the semiconductor's anions, as the search could choose among a face's endings and add atoms; a real contact with fewer to draw on could have another barrier", "in its cell the two crystals have mixed, so the interface isn't abrupt: the barrier there is that of the mixed layer found, and not of the contact's own crystal and face, and the interface energy includes the heat of that reaction, as far as this thin cell and short search let it go", "the search could add or remove atoms at the chemical potentials given, as if from a reservoir, and the interface energy includes what that gained; had the two crystals been their only source, with pure elements left over, the same cells would give −0.69 J/m², or less if those elements reacted in turn"]}, "run_times": ["structure search with the learned potential PET-MAD, 3 runs (77 to 217 atoms): 504 to 1,176 s each on 16 vCPUs (AMD EPYC).", "structure search with the learned potential PET-MAD (82 atoms): 493 s on 16 vCPUs (AMD EPYC).", "r²SCAN relaxation of a contact's cell in our DFT code (82 atoms): 143 s on 16 vCPUs (Intel Xeon).", "r²SCAN single point of a contact's cell in our DFT code (82 atoms): 91 s on 16 vCPUs (Intel Xeon).", "r²SCAN single point of the bulk semiconductor in our DFT code (2 atoms): 3 s on 16 vCPUs (Intel Xeon).", "r²SCAN single points of the bulk references in our DFT code, 4 runs (2 to 3 atoms): 4 to 7 s each on 16 vCPUs (AMD EPYC).", "r²SCAN single points of the bulk references in our DFT code, 2 runs (1 to 3 atoms): 6 to 23 s each on 8 vCPUs (Intel Xeon)."]}